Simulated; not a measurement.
{"formula": "InSb", "space_group": "F-43m", "property": "a dopant's or impurity's charge states, levels and formation energy", "of": {"defect": "interstitial Ar"}, "series": ["Guests between the atoms in InSb (F-43m)", "Ar between the atoms in different crystals"], "results": {"r²SCAN+rVV10": {"method": {"name": "r²SCAN+rVV10 supercell at one k-point, searched from several starting structures in PBEsol, corrected for its size, and set against HSE06's band edges, with the energies of the states that are stable or nearly so from a larger supercell of 128 atoms at four k-points", "program": "VASP 6.6.1 for the supercells and the alignment of the band edges, and our DFT code for the host's permittivities, gap in HSE06 and competing phases, with our own scripts for the search, the relaxations and the size correction", "known_error": "As it's run here, against 10 measured levels of interstitials (all in Si or Ge), this method was 0.08 eV off on average, or 7% of the gap (18% at worst), where guessing mid-gap is 27% off. Any that it didn't find in the gap (2) count as at its edge. That passed our mark. For impurities of all sorts it missed our pass mark in Ge, since it lacked over a fifth of the levels and it often mistook the change from one guest to another: 29 levels were 24% of the gap off on average, and mostly too high. The tests of the method as it's run here weren't blind: the calculation, and our rules for which values count, were refined after results on those cases had been seen, though nothing was fitted to them. Formation energies were checked only for 8 interstitial 3d metals in Si, and were 0.43 eV (16%) from measured ones on average, and mostly too low.", "formation_energies": "They are VASP's, all lowered by 0.04 eV, which is our DFT code's difference from it on single points at a charge of 0, each with its own elements. That is because VASP's PAW files here are lighter."}, "values": {"host_band_gap_in_HSE06_eV": 0.36, "stable_charges": [0], "transition_levels": [], "formation_energy_with_fermi_level_at_valence_band_top_eV": {"0": 2.06}, "formation_energy_with_fermi_level_in_mid_gap_eV": 2.06, "growth_for_these_energies": {"favours_the_defect": "most", "chemical_potentials_from_elements_at_0_K_eV": {"Ar": 0.0}, "in_equilibrium_with": ["elemental Ar"]}}, "bader_charges": {"method": "Bader's partition of r²SCAN+rVV10's density in our DFT code, on VASP's structures and spins, in units of e. They are usually much smaller than formal charges.", "by_the_cell's_charge": {"0": {"guest": -0.15, "nearest_neighbours": [{"element": "In", "count": 4, "mean_charge": 0.56, "in_the_perfect_crystal": 0.53}, {"element": "Sb", "count": 6, "mean_charge": -0.53, "in_the_perfect_crystal": -0.53}]}}}, "second_code": {"method": "Our DFT code repeated the stable states in r²SCAN+rVV10 as single points on VASP's structures and spins, with its own PAW files and its own energies of the elements. It then searched each for a lower electronic state, with the spin free and the atoms held. The structures, the band edges, any change in a larger supercell and any hydrogen-like estimate are taken from the first calculation, so those aren't checked.", "formation_energy_from_the_elements_in_mid_gap": {"VASP_eV": 2.1, "dft_eV": 2.06, "difference_as_percent": -2.0}, "search_by_charge": {"0": "It found no state more than 0.05 eV lower."}}}, "HSE06": {"method": {"name": "HSE06 supercell at one k-point, with the atoms relaxed from where r²SCAN+rVV10 left them after a search in PBEsol, and corrected for its size, with r²SCAN+rVV10's changes of energy in a larger supercell of 128 atoms at four k-points", "program": "Our DFT code, after the semilocal runs in VASP 6.6.1, with our own scripts for the search, the relaxations and the size correction", "known_error": "As it's run here, against 9 measured levels of interstitials (all in Si or Ge), this method was 0.13 eV off on average, or 12% of the gap (28% at worst), where guessing mid-gap is 26% off. Any that it didn't find in the gap (2) count as at its edge. That missed our pass mark, since it lacked over a fifth of the levels. It gave no value for 1 more. For impurities of all sorts it missed our pass mark in Ge, since it lacked over a fifth of the levels and it often mistook the change from one guest to another: 30 levels were 24% of the gap off on average, and mostly too high. The tests of the method as it's run here weren't blind: the calculation, and our rules for which values count, were refined after results on those cases had been seen, though nothing was fitted to them."}, "values": {"host_band_gap_eV": 0.36, "stable_charges": [0], "transition_levels": []}}, "DD-RSH-CAM": {"method": {"name": "DD-RSH-CAM supercell at one k-point, with the atoms relaxed from where r²SCAN+rVV10 left them after a search in PBEsol, and corrected for its size, with r²SCAN+rVV10's changes of energy in a larger supercell of 128 atoms at four k-points", "program": "Our DFT code, after the semilocal runs in VASP 6.6.1, with our own scripts for the search, the relaxations and the size correction", "known_error": "As it's run here, against 9 measured levels of interstitials (all in Si or Ge), this method was 0.23 eV off on average, or 20% of the gap (54% at worst), and mostly too high, where guessing mid-gap is 26% off. Any that it didn't find in the gap (2) count as at its edge. That missed our pass mark, since it lacked over a fifth of the levels. It gave no value for 1 more. For impurities of all sorts it missed our pass mark in Ge, since it lacked over a fifth of the levels and it often mistook the change from one guest to another: 30 levels were 23% of the gap off on average, and mostly too high. The tests of the method as it's run here weren't blind: the calculation, and our rules for which values count, were refined after results on those cases had been seen, though nothing was fitted to them."}, "values": {"host_band_gap_eV": 0.44, "stable_charges": [0], "transition_levels": []}}}, "agreement": "The functionals r²SCAN+rVV10, HSE06 and DD-RSH-CAM agree that this defect stays neutral, with no donor or acceptor level. These results aren't independent: the hybrids start from r²SCAN+rVV10's structures and spins, or from each other's, and try no other charge, and r²SCAN+rVV10 takes HSE06's band edges.", "formation_energy_from_the_elements_in_mid_gap": {"about": "The guest comes from its element at 0 K, and any atom that it replaces returns to its own, so no compound limits their chemical potentials. The Fermi level is in the middle of HSE06's gap, and each method has its own lowest charge there. The elements have r²SCAN's structures and magnetic orders in each method, but for weak moments and moves worth under 0.05 eV, and any change that r²SCAN found in a larger supercell is added in each. Unless it's noted otherwise, the r²SCAN and rev-vdW-DF2 values are VASP's, shifted by our DFT code's difference from it on single points in r²SCAN. The HSE06 value comes from the same code and supercells as its levels, with no dispersion forces. The rev-vdW-DF2 value comes from single points in VASP on r²SCAN's structures and spins, at each charge within 0.5 eV of the lowest in r²SCAN. HSE06's and rev-vdW-DF2's formation energies haven't been checked against measurements.", "r²SCAN+rVV10": {"program": "VASP, shifted towards our DFT code", "charge": 0, "energy_eV": 2.06}, "HSE06": {"program": "our DFT code", "charge": 0, "energy_eV": 2.46, "by_charge_with_fermi_level_at_valence_band_top_eV": {"0": 2.46}}, "rev-vdW-DF2": {"program": "VASP, shifted towards our DFT code", "charge": 0, "energy_eV": 2.02}, "agreement": {"on_the_sign": "they agree", "spread_eV": 0.44, "spread_as_percent_of_the_mean_size": 20}}, "explaining_quantities": {"about": "These are for the first supercell, and the charges that came out stable, except those whose energy is only an estimate. Each functional relaxes from the last one's structure, and stops once it's predicted to gain under 8 meV more (16 in r²SCAN, after its first step), so distances may be a few hundredths of an Å off its own minimum, or still the last one's. One k-point can split bonds that should be equal, by as much as 6% for a soft centre in a narrow gap, and so a splitting of that size doesn't show a real distortion. A guest's move off its site may be false too. Orbitals are Kohn–Sham ones at the supercell's one k-point, which misses the band edges, and count from that functional's own valence-band top with no correction for the cell's charge, so they aren't transition levels. The nearest atoms needn't all be bonded.", "host_band_edges_on_r²SCAN+rVV10's_structure_with_the_mean_potentials_aligned": {"r²SCAN+rVV10": {"valence_band_top_eV": 0.0, "conduction_band_bottom_eV": 0.11}, "HSE06": {"valence_band_top_eV": -0.2, "conduction_band_bottom_eV": 0.16}}, "host_static_permittivity_in_HSE06_principal_values": [16.0, 16.0, 16.0], "r²SCAN+rVV10": {"moments_and_shares": "within VASP's atomic spheres", "by_charge": {"0": {"no_atom_moved_in_this_functional": true, "nearest_atoms_Å": {"In": [2.97, 2.97, 2.98, 2.98], "Sb": [3.29, 3.29, 3.29, 3.3, 3.3, 3.31]}, "largest_move_of_a_host_atom_Å": 0.16, "the_cell's_moment_μB": 0, "highest_filled_orbital": {"eV": -0.1, "percent_on_the_guest": 0}, "lowest_empty_orbital": {"eV": 1.22, "percent_on_the_guest": 0}}}}, "HSE06": {"moments_and_shares": "Hirshfeld's and Voronoi's, in our DFT code", "by_charge": {"0": {"no_atom_moved_in_this_functional": true, "nearest_atoms_Å": {"In": [2.97, 2.97, 2.98, 2.98], "Sb": [3.29, 3.29, 3.29, 3.3, 3.3, 3.31]}, "largest_move_of_a_host_atom_Å": 0.16, "the_cell's_moment_μB": 0, "highest_filled_orbital": {"eV": -0.15, "percent_on_the_guest": 0}, "lowest_empty_orbital": {"eV": 1.57, "percent_on_the_guest": 0}}}}, "DD-RSH-CAM": {"moments_and_shares": "Hirshfeld's and Voronoi's, in our DFT code", "by_charge": {"0": {"no_atom_moved_in_this_functional": true, "nearest_atoms_Å": {"In": [2.97, 2.97, 2.98, 2.98], "Sb": [3.29, 3.29, 3.29, 3.3, 3.3, 3.31]}, "largest_move_of_a_host_atom_Å": 0.16, "the_cell's_moment_μB": 0, "highest_filled_orbital": {"eV": -0.13, "percent_on_the_guest": 0}, "lowest_empty_orbital": {"eV": 1.59, "percent_on_the_guest": 0}}}}}, "structure": {"host": {"relaxed_in": "r²SCAN+rVV10", "relaxed_by": "our DFT code", "cell": {"a": 6.521}, "sites": [["In", "4a", 0, 0, 0], ["Sb", "4c", 0.25, 0.25, 0.25]], "starting_structure": "a measured one from the Crystallography Open Database"}, "defect_in_r²SCAN+rVV10": {"supercell_vectors_Å": [[9.781, 0.0, -9.781], [0.0, 9.781, -9.781], [9.781, 9.781, 0.0]], "the_16_nearest_atoms_from_the_guest_by_charge_Å": {"0": [["In", -1.71, 1.7, -1.72], ["In", 1.72, 1.71, 1.71], ["In", -1.71, -1.73, 1.72], ["In", 1.72, -1.73, -1.72], ["Sb", 0.0, 3.29, -0.01], ["Sb", 3.29, -0.01, 0.0], ["Sb", -3.29, -0.02, -0.01], ["Sb", 0.0, -0.01, 3.3], ["Sb", 0.0, -0.02, -3.3], ["Sb", 0.0, -3.31, 0.0], ["In", -1.63, 4.88, 1.63], ["In", -4.89, 1.61, 1.62], ["In", 1.63, 4.88, -1.64], ["In", 4.9, 1.61, -1.63], ["In", -1.63, 1.61, 4.9], ["In", 1.63, 1.61, -4.9]]}}}, "notes": {"on all the methods": ["Charges from +2 to −2 were calculated, in a supercell of 54 atoms whose images lie 13.8 Å apart. There, at one mean-value k-point, away from Γ, VASP relaxed 36 defect structures with PBEsol, and then, with r²SCAN+rVV10, the best at each charge that the defect held. A relaxation stops, often at its first step in the second functional, once it is predicted to gain under 4 meV more in the first or 8 meV in the second (16 after its first step), and that gain is counted. One that runs out of steps may have up to 50 meV left. The size correction (after Kumagai and Oba) uses a static permittivity of 16.0, from our DFT code's perturbation theory with HSE06. That permittivity may not be converged. Of the structures in PBEsol, 24 began from random places, at a charge of 0. An earlier best structure at each such charge was also relaxed further in PBEsol, towards a tolerance of 0.2 meV. Where PBEsol left other forms near the best there, the lowest few were relaxed in r²SCAN+rVV10 too. That stage found no clearly lower state that is counted. Since the first supercell's size can decide between close structures, one more of them, at a charge of 0, was relaxed in r²SCAN+rVV10 in a larger one too. No clearly lower state came of that.", "At a charge of 0, it has 4 In at 2.98 Å and 6 Sb at 3.30 Å.", "Only its likeliest places and some random ones were calculated, so a lower one may have been missed.", "A guest that takes a host atom's site, and leaves that atom between the others, can count as this defect too, but the search often misses such forms. The values aren't compared with those of the two as separate defects, which may cost less.", "Only the nearest neighbours are listed, so longer bonds may be left out.", "Every value leaves out spin–orbit coupling.", "The host was relaxed with its symmetry kept. On a coarser k-mesh that both codes took, VASP's gap with the supercell's PAW files differs from our DFT code's in HSE06 by +0.021 eV (+5.8%), and in DD-RSH-CAM by +0.098 eV (+22.5%). The conduction-band bottom is set by our DFT code's gap, so depths below it from VASP's cells would change by as much against VASP's own.", "DD-RSH-CAM's share of exact exchange comes from the electronic permittivity in HSE06, since r²SCAN nearly closes the gap, and wasn't made self-consistent. Fitted to the screening in the random-phase approximation on r²SCAN's bands, its inverse range is 1.12 Å⁻¹.", "Spin–orbit coupling closes the host's gap in r²SCAN, or nearly does, and may invert its bands, so that gap's change may understate how far the edges move.", "The search can still miss a lower structure. In 91 settled defects of a random sample, twelve further random starting structures at each charge that they held lowered the least energy at some Fermi level by over 0.1 eV in 11, in r²SCAN's first supercell. The median of those falls was 0.4 eV (17% of the gap), and the largest 1.9 eV. Counting unstable charges too, 27 of 424 states fell by over 0.1 eV. This record's search had one more round than was tested there, and how often that still misses a structure wasn't measured.", "To scale any error here, 0.1 eV is 28% of this crystal's gap in HSE06. The tests and other runs of ours that the methods' notes cite mostly used earlier builds of the programs."], "on r²SCAN+rVV10": ["Aligned by the mean electrostatic potential, HSE06's valence-band top lies 0.20 eV below r²SCAN+rVV10's, and its conduction-band bottom 0.05 eV above r²SCAN+rVV10's, whose gap is 0.11 eV with the supercell's settings. Spin–orbit coupling is left out, and may narrow that gap by up to a few tenths of an eV. Unless it is said below, a deep level stays put while those edges move, so its depth changes by that edge's shift.", "With r²SCAN+rVV10, VASP also relaxed the states that are stable or nearly so in a larger supercell, of 128 atoms whose images lie 18.4 Å apart, and corrected them likewise. That changed their energies by −0.05 eV at 0. In that cell they and the perfect crystal were last relaxed with four k-points in place of one, which by itself changed their energies by up to 0.01 eV. The results include those changes, while the structures are the first cell's. Any other charge takes the change of the nearest one that was repeated. Counting from the valence-band top, the first cell alone gave no level in the gap.", "The defect is neutral at every Fermi level, with no level in the gap.", "The chemical potentials rest on energies at 0 K in r²SCAN+rVV10, by our DFT code, of the elements, the host and any competing phases, each relaxed within its symmetry and searched for lower magnetic states in small cells. Those phases were picked from lists of known and predicted crystals by earlier calculations and learned potentials' estimates, so one may have been missed. Unmeasured cells that seem to be only the host with a little of the guest weren't counted."], "on HSE06": ["Our DFT code then relaxed the perfect cell and one of the defect's structures in HSE06, on the same lattice but without dispersion forces. The perfect cell's atoms hardly moved. The valence-band top is the perfect cell's highest level, moved by HSE06's step from its k-point to the true top, and the gap of 0.4 eV is HSE06's by our DFT code. Spin–orbit coupling is left out, and may narrow that gap by up to a few tenths of an eV.", "At each structure's end our DFT code searched for a lower electronic state, with the net spin free. The atoms were held in that search, so it can miss a state that is lower only once they have moved. For the states that count it found none more than 0.03 eV lower.", "With r²SCAN+rVV10, VASP also relaxed the states that are stable or nearly so in a larger supercell, of 128 atoms whose images lie 18.4 Å apart, and corrected them likewise. That changed their energies by −0.05 eV at 0. In that cell they and the perfect crystal were last relaxed with four k-points in place of one, which by itself changed their energies by up to 0.01 eV. HSE06 wasn't run in that cell, and its energies at those charges are given the same changes. Any other charge takes the change of the nearest one that was repeated.", "The defect is neutral at every Fermi level, with no level found in the gap. No positive state was found to be stable in the gap. No negative state was found to be stable in the gap.", "Counting from the valence-band top, the study from r²SCAN+rVV10's energies, in the same gap, has no level in the gap.", "The defect's own relaxation in HSE06 gained 0.00 eV at 0."], "on DD-RSH-CAM": ["Our DFT code then relaxed the perfect cell and one of the defect's structures in DD-RSH-CAM, on the same lattice but without dispersion forces. The perfect cell's atoms hardly moved. The valence-band top is the perfect cell's highest level, moved by DD-RSH-CAM's step from its k-point to the true top, and the gap of 0.4 eV is DD-RSH-CAM's by our DFT code. Spin–orbit coupling is left out, and may narrow that gap by up to a few tenths of an eV. DD-RSH-CAM's share of exact exchange falls from 100% at short range to 7% at long range, which is the inverse of the crystal's electronic permittivity, and is half way between at 0.4 Å.", "At each structure's end our DFT code searched for a lower electronic state, with the net spin free. The atoms were held in that search, so it can miss a state that is lower only once they have moved. For the states that count it found none more than 0.03 eV lower.", "With r²SCAN+rVV10, VASP also relaxed the states that are stable or nearly so in a larger supercell, of 128 atoms whose images lie 18.4 Å apart, and corrected them likewise. That changed their energies by −0.05 eV at 0. In that cell they and the perfect crystal were last relaxed with four k-points in place of one, which by itself changed their energies by up to 0.01 eV. DD-RSH-CAM wasn't run in that cell, and its energies at those charges are given the same changes. Any other charge takes the change of the nearest one that was repeated.", "The defect is neutral at every Fermi level, with no level found in the gap. No positive state was found to be stable in the gap. No negative state was found to be stable in the gap.", "Counting from the valence-band top, the study from r²SCAN+rVV10's energies, in HSE06's gap of 0.4 eV, has no level in the gap.", "The defect's own relaxation in DD-RSH-CAM gained 0.00 eV at 0."]}, "run_times": ["HSE06 single point, with a search for lower states, in our DFT code (54 atoms): 862 s on 8 vCPUs (Intel Xeon).", "HSE06 relaxation, with a search for lower states, in our DFT code, 2 runs (54 to 55 atoms): 262 to 292 s each on 8 vCPUs (AMD EPYC, Intel Xeon).", "HSE06 band edges of the host in our DFT code (2 atoms): 27 s on 16 vCPUs (Intel Xeon).", "DD-RSH-CAM single point, with a search for lower states, in our DFT code (54 atoms): 407 s on 8 vCPUs (Intel Xeon).", "DD-RSH-CAM relaxation, with a search for lower states, in our DFT code, 2 runs (54 to 55 atoms): 387 to 444 s each on 8 vCPUs (Intel Xeon).", "DD-RSH-CAM band edges of the host in our DFT code (2 atoms): 105 s on 16 vCPUs (Intel Xeon).", "HSE06 single point of a reference in our DFT code (1 atoms): 5 s on 8 vCPUs (AMD EPYC).", "r²SCAN+rVV10 single point, with a search for lower states, in our DFT code, 2 runs (54 to 55 atoms): 46 to 61 s each on 8 vCPUs (AMD EPYC, Intel Xeon).", "r²SCAN+rVV10 single point of a reference in our DFT code (1 atoms): 6 s on 8 vCPUs (Intel Xeon)."]}